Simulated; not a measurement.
{"formula": "YZn3N3", "space_group": "P6_3/mmc", "property": "point defect", "of": {"defect": "O on N's site", "site": ["N", "4f", "1/3", "2/3", 0.0802]}, "method": {"name": "r²SCAN supercell at one k-point, searched from several starting structures in PBEsol, relaxed in VASP, given its energies by single points in our DFT code, corrected for its size, and set against HSE06's band edges", "program": "VASP 6.6.1 for the supercells' structures, with our DFT code for their energies, our DFT code for the band edges and the permittivity, and pydefect 0.10.1 for the correction", "known_error": "Twenty donors' levels were 0.15 eV from measured ones on average, but the seven deeper than 0.1 eV were 0.4 off and the worst 1.4; formation energies were 0.5 eV off for Schottky and Frenkel pairs, nearly all in halides, and a like calculation of neutral oxygen vacancies was 0.8 eV off. All those tests but the oxygen vacancies' had VASP's energies for the supercells, and not our DFT code's. The cells weren't relaxed again in our DFT code, which would usually change the energies only slightly."}, "notes": ["Charges from +1 to −1 were calculated, in a supercell of 126 atoms whose images lie 10.2 Å apart. There, at one mean-value k-point, away from Γ, VASP relaxed twelve defect structures with PBEsol, and then, with r²SCAN, the best at each charge that the defect held. A relaxation stops, often at its first step in the second functional, once it is predicted to gain under 4 meV more in the first or 8 meV in the second, and that gain is counted. One that runs out of steps may have up to 50 meV left. The size correction (after Kumagai and Oba) uses a static permittivity of 21 to 22 by axis. Of two sites it is on the one that is lowest at a charge of +1, by 0.38 eV in PBEsol. Its other charges were started only there, and on another site its levels may differ.", "Only the nearest neighbours are listed, so longer bonds may be left out."], "caution": "Some of these results are doubtful; see the notes after them.", "values": {"host_band_gap_eV": 1.84, "stable_charges": [1, 0], "transition_levels": [{"charges": "+1/0", "above_valence_band_eV": 1.84, "below_conduction_band_eV": 0.01, "kind": "shallow donor"}], "formation_energy_with_fermi_level_at_valence_band_top_eV": {"+1": -0.22, "0": 1.61}, "formation_energy_with_fermi_level_in_mid_gap_eV": 0.7, "growth_for_these_energies": {"chemical_potentials_from_elements_at_0_K_eV": {"O": -3.98, "N": -0.22}, "in_equilibrium_with": ["elemental Zn", "solid Y₂Zn₃N₄ from our own calculations", "solid Y₂O₃ from the Materials Project"]}}, "structure": {"cell": {"a": 3.4, "c": 17.219}, "sites": [["Y", "2a", 0, 0, 0], ["Zn", "2c", "1/3", "2/3", 0.25], ["Zn", "4f", "1/3", "2/3", 0.6329], ["N", "2d", "1/3", "2/3", 0.75], ["N", "4f", "1/3", "2/3", 0.0802]], "relaxed_in": "r²SCAN", "starting_structure": "a guess, made by putting other elements into a structure that a learned potential had relaxed, and scaling its cell"}, "ground_state": {"method": "r²SCAN", "program": "our DFT code", "energy_above_hull_meV_per_atom": 0, "magnetic_order": "none"}, "notes_on_the_results": {"notes": ["Aligned by the mean electrostatic potential, HSE06's valence-band top lies 0.68 eV below r²SCAN's, and its conduction-band bottom 0.18 eV above r²SCAN's, whose gap is 0.98 eV with the supercell's settings. Unless it is said below, a deep level stays put while those edges move, so its depth changes by that edge's shift.", "The formation energies and levels are from single points in our DFT code with r²SCAN, at the same k-point, on the structures that VASP relaxed: the perfect cell's and the defect's at charges of +1 and −1. The elements' energies are our DFT code's too, as the chemical potentials are. The structures, the spins, the orbitals that decide which states count and the band masses are VASP's. So are r²SCAN's own gap and band edges above.", "The level (+1/0) is shallow: no deeper state of its electron was found by a search that began in PBEsol, and a hydrogen-like model with a calculated band mass of 0.18 free-electron masses binds it by under 0.01 eV.", "At a charge of +1, it has 3 Y at 2.31 Å and 3 Zn at 2.50 Å, where N had 3 Zn at 2.16 Å and 3 Y at 2.40 Å.", "By these energies the crystal can't form from N₂ at 1000 K and 1 bar (−1.03 eV for N), so the growth that needs the least of that gas is taken, whether or not it is the best.", "At a charge of −1 the extra electrons spread widely from each of the search's usual starting structures that settled in PBEsol, whose conduction band lies too low. So four distorted starting structures were relaxed again at a k-point where that band lies 0.38 eV higher. The lowest structure that kept those electrons localised was relaxed in r²SCAN at the usual k-point, and kept them there too.", "These numbers aren't settled, and are only for information. With the Fermi level at the valence-band top, the formation energy came out at 4.71 eV at a charge of −1.", "With the Fermi level less than 0.22 eV above the valence-band top its energy is below zero, so it would form until it had pushed the Fermi level back.", "The remaining notes are on the crystal's structure and ground state.", "At its size, the gap in r²SCAN is typically 20 to 40% too narrow, by our tests, and can be under half the real one."]}, "run_times": {"this_property": ["Our DFT code, r²SCAN single point, 4 runs: from 8 s (14 atoms, 98 k-points) to 2.1 min (126 atoms, 1 k-point) on 4 vCPUs, summing to 5.7 min.", "Our DFT code, HSE06 single point (14 atoms, 128 k-points): 29 s on 16 vCPUs (AMD EPYC).", "Our DFT code, r²SCAN single point with band energies (14 atoms, 162 k-points, bands at 4 k-points): 10 s on 4 vCPUs (AMD EPYC).", "Our DFT code, r²SCAN DFPT Γ-point phonons, permittivity and Born charges with their ground state (14 atoms, 162 k-points, 507-point k-mesh for the density and further k-points of its own for the field's response): 88 s on 16 vCPUs (AMD EPYC).", "pydefect, finite-size charge corrections, 13 runs: 2 to 5 s each on 4 vCPUs, summing to 33 s.", "Its runs, timed or not, include those on the perfect crystal, and any on an element, but not those behind its hull of competing phases."]}}